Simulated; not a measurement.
{"formula": "HfIr4Zn2Sn", "space_group": "P4/mmm", "property": "Mössbauer parameters", "of": {"nucleus": "119Sn"}, "method": {"name": "r²SCAN", "program": "dft", "known_error": "In our tests its isomer shifts missed 27 measured ones by 0.12 mm/s on average, and its splittings were typically a quarter off, and too large for tin(II)."}, "notes": ["The parameters are for atoms at rest. Velocities are for the γ ray of 23.87 keV. The splitting has the sign of eQVzz, for the excited level's tabulated quadrupole moment Q of −132 mb (Stone, IAEA, INDC(NDS)-0833, 2021).", "The isomer shift is against CaSnO₃ or SnO₂, from the density at the nucleus by a straight line that is fitted to the measured shifts of 27 sites. How well it ranks similar crystals hasn't been tested.", "Spin–orbit coupling is left out, which can move the gradients at and beside Hf, Ir and Sn. In our tests it moved some heavy elements' by next to nothing, and Bi's in Bi₂Se₃ by over half."], "structure": {"cell": {"a": 4.241, "c": 6.815}, "sites": [["Hf", "1a", 0, 0, 0], ["Ir", "4i", 0, 0.5, 0.2536], ["Zn", "1b", 0, 0, 0.5], ["Zn", "1c", 0.5, 0.5, 0], ["Sn", "1d", 0.5, 0.5, 0.5]], "relaxed_in": "r²SCAN", "starting_structure": "a calculated one from the Open Quantum Materials Database"}, "values": {"sites": {"Sn": {"isomer_shift_mm_per_s": 1.06, "quadrupole_splitting_mm_per_s": 0.19, "Vzz_1e21_V_per_m2": -2.3, "asymmetry": 0, "Vzz_axis": "along c"}}}, "ground_state": {"method": "r²SCAN", "program": "dft", "energy_above_hull_meV_per_atom": 55, "magnetic_order": "none"}, "notes_on_the_results": {"notes": ["By Löwdin's projections, Sn's valence shell holds 1.34 s and 3.06 p electrons, of which the p orbital along the axis of Vzz holds 1.00 electrons, and the two across it 1.03 each on average. These counts move charge from anions to cations, so they compare only between sites with like neighbours, and to about 0.03 electron. In our tests an imbalance of under 0.2 electron followed the gradient poorly. In a few test crystals an s electron was worth about +3.6 mm/s of shift, and a p electron −0.4."]}, "run_times": {"this_property": ["r²SCAN single point with electric field gradients (8 atoms, 3,136 k-points): 19 s on 16 vCPUs (AMD EPYC).", "r²SCAN single point with electric field gradients (8 atoms, 1,452 k-points): 28 s on 4 vCPUs (AMD EPYC).", "r²SCAN single point (8 atoms, 720 k-points): 27 s on 4 vCPUs (AMD EPYC).", "Together these used 8.7 vCPU-minutes."]}}